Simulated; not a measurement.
{"formula": "CdMnS2", "space_group": "P3m1", "property": "orbital make-up of the electronic states", "method": {"name": "r²SCAN, with Löwdin's projections of the states", "program": "our DFT code", "known_error": "In our tests on 61 crystals, our DFT code and VASP agreed within 0.05 eV on a centre and 1 point on a share nine times in ten, but another choice of orbitals often changes a share by 10 to 60% of itself, and typically moves a centre by 0.1 eV, or by 0.3 for an early metal's d and 0.7 for a metal's p."}, "notes": ["Our DFT code projects the states on free atoms' orbitals, made orthogonal by Löwdin's method, and our own script averages over energy, so counts and shares are approximate.", "A shell's centre is the mean energy of the middle 80% of its filled states, over all its element's atoms, and its marks are the means around their 10% and 90% points. Its count includes its share of the bonds, so a formally empty shell has one too.", "In our tests against measurement (in arXiv:1505.05245 and arXiv:2007.11150), r²SCAN put the d states of Zn and Cd 1.6 to 3.2 eV too high.", "Energies are from the valence-band top, and states are counted down to −12 eV, or −17 for Cd 4d and S 3p. A shell may have gaps between its marks, so its centre is a mean and needn't be a level. Weight in a distant band can pull a mark far out, and the centre too.", "The shares of the highest filled and the lowest empty state are means over any states that are degenerate with them. Those within 0.3 eV can differ, since a flatter band nearby can outweigh that state.", "The remaining notes are on the crystal's structure and ground state.", "r²SCAN can choose the wrong magnetic order, or give one to a crystal that really has none."], "caution": "Some of these results are doubtful; see the notes after them.", "structure": {"cell": {"a": 4.047, "c": 6.617}, "sites": [["Cd", "1a", 0, 0, 0], ["Mn", "1b", "1/3", "2/3", 0.4921], ["S", "1a", 0, 0, 0.3847], ["S", "1b", "1/3", "2/3", 0.857]], "relaxed_in": "r²SCAN", "starting_structure": "a calculated one from the Materials Project"}, "values": {"filled_shells": {"Cd 4d": {"electrons_per_atom": 10.0, "centre_eV": -7.83, "lower_mark_eV": -8.1, "upper_mark_eV": -7.3}, "Mn 3d": {"electrons_per_atom": 5.3, "centre_eV": -2.29, "lower_mark_eV": -3.7, "upper_mark_eV": -0.6}, "S 3p": {"electrons_per_atom": 5.2, "centre_eV": -2.51, "lower_mark_eV": -4.5, "upper_mark_eV": -0.7}}, "shares_within_0.3_eV_of_the_valence_band_top_percent": {"S 3p": 59, "Mn 3d": 35, "Cd 4d": 2, "the rest": 4}, "shares_within_0.3_eV_of_the_conduction_band_bottom_percent": {"S 3p": 8, "Mn 3d": 4, "the rest": 88}, "shares_of_the_highest_filled_state_percent": {"S 3p": 63, "Mn 3d": 31, "Cd 4d": 2, "the rest": 3}, "shares_of_the_lowest_empty_state_percent": {"S 3p": 5, "the rest": 95}}, "ground_state": {"method": "r²SCAN", "program": "our DFT code", "energy_above_hull_meV_per_atom": 19, "magnetic_order": "antiferromagnetic"}, "notes_on_the_results": {"notes": ["The rest of the states lies in shells that aren't named, such as most elements' outer s, or in no orbital, as between the atoms. At the conduction-band bottom it is so large that the named shells are a poor description. Most metals' empty p shells aren't projected on, so their neighbours' counts and shares take in part of that weight.", "The remaining notes are on the crystal's structure and ground state.", "A non-collinear magnetic order, of which none was calculated, is likely to be lower.", "In its magnetic order, a distortion strains the crystal by up to 0.2% and shifts atoms by up to 0.01 Å, which is averaged out in the structure that is given.", "Without a U, the gap in r²SCAN of a compound with moments on an open d shell can be several times too narrow."]}, "run_times": {"this_property": ["Our DFT code, r²SCAN single point with density of states (16 atoms, 48 k-points, 504-point k-mesh for the density of states, spin-polarised): 3.7 min on 16 vCPUs (Intel Xeon)."]}}